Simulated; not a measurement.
{"formula": "MgCo3C", "space_group": "Pm-3m", "property": "phonon spectrum", "method": {"name": "harmonic phonons by finite displacements in r²SCAN", "program": "The DFT code for the forces and phonopy 4.13 for the interpolation, with our own scripts for the force constants and sums", "known_error": "Our tests against measurement had no spectrum whose electrons changed their state."}, "notes": ["The remaining notes are on the crystal's structure and ground state.", "r²SCAN puts the magnetic metals Cr, Fe and Co too low in energy beside many of their compounds, so one that has been made can seem unstable, most of all where that element is among its competing phases.", "r²SCAN can give a metal moments that are too large, or that the real one lacks, and can choose the wrong order."], "caution": "Some of these results are doubtful; see the notes after them.", "values": {"has_imaginary_modes": null, "highest_frequency_cm-1": null, "mean_frequency_cm-1": null, "zero_point_energy_meV_per_atom": null, "vibrational_entropy_J_per_K_mol_atoms": null, "isochoric_heat_capacity_J_per_K_mol_atoms": null}, "structure": {"cell": {"a": 3.767}, "sites": [["Mg", "1a", 0, 0, 0], ["Co", "3c", 0, 0.5, 0.5], ["C", "1b", 0.5, 0.5, 0.5]], "relaxed_in": "r²SCAN", "starting_structure": "a calculated one from the Materials Project"}, "ground_state": {"method": "r²SCAN", "program": "dft", "energy_above_hull_meV_per_atom": 53, "magnetic_order": "antiferromagnetic"}, "notes_on_the_results": {"notes": ["The spectrum isn't settled, since shifts of the atoms by about 0.003 Å changed the energy or the moments by more than harmonic forces allow.", "So the following numbers, which the forces give all the same, don't count as values. They may be far off, and show neither that the crystal is stable nor that it would distort. They were found by frozen waves at 6 distinct wavevectors, interpolated by phonopy from a superlattice that is at least 7 Å across. Its magnetic state has less symmetry than its space group, as has any distortion that comes with it, which can split modes, and where it makes two kinds of one named point, the softer is listed. The lowest mode is 810i cm⁻¹ at M.", "At Γ the optical modes are at 168 (×2), 191, 214, 215 (×2), 308 (×2), 321, 591 (×2) and 634 cm⁻¹. The whole spectrum's top is 780 cm⁻¹.", "On the zone's boundary, where a wave doubles the cell, the lowest mode at each point is 810i cm⁻¹ at M, 165i cm⁻¹ at X and 133 cm⁻¹ at R.", "With every imaginary mode, which is 1.5% of all, taken as a real one of the same size, the sums over the zone give a mean frequency of 298 cm⁻¹, a zero-point energy of 55.4 meV per atom, and at 298 K an entropy of 22.2 and a heat capacity of 20.6 J/(K·mol of atoms).", "The remaining notes are on the crystal's structure and ground state.", "In its magnetic order, a distortion strains the crystal by up to 1.4%, which is averaged out in the structure that is given."]}, "run_times": {"this_property": ["r²SCAN single point (10 atoms, 800 k-points, spin-polarised): 75 s on 4 vCPUs (Intel Xeon).", "r²SCAN single point, 20 runs (spin-polarised): from 45 s (10 atoms, 800 k-points) to 9.1 min (20 atoms, 400 k-points) on 16 vCPUs, summing to 66 min.", "phonopy, phonon spectrum and thermal properties from given force constants (5 atoms): 3 s on 4 vCPUs (AMD EPYC).", "Together these used 18 vCPU-hours."]}}